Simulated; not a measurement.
{"material": "amorphous Al₀.₈Ti₀.₂O₁.₆ on 4H-SiC", "family": "amorphous insulators on GaN and silicon carbide", "design": {"channel": "4H-SiC", "host": "Al", "guest": "Ti", "share": 0.2, "nitrogen": 0}, "what": "one cell of amorphous Al₀.₈Ti₀.₂O₁.₆", "formula": "Al36Ti9O72", "method": "Quenched from the melt with the learned potential PET-MAD, which also gave the vibrations, and relaxed with its cell in r²SCAN (our DFT code). The gap with vibrations is from one snapshot, so its difference from the gap at rest is noisy. A gap is at Γ. It passes over one filled level for every 20 anions, and up to as many empty ones that are spread over fewer than ten atoms. Our DFT code is version 0.2.0, and VASP is version 6.6.1, in our patched build r10. PET-MAD gives forces in two ways, as the gradient of its energy and by a quicker direct prediction, which needn't agree with it. This cell was quenched with the gradient, and the glasses in the method's own check against measurements with the direct forces. The optical permittivity is from r²SCAN in VASP.", "check_against_measurements": {"summary": "Barriers for holes were compared with 18 photoemission values from three groups, mostly of simple oxides on GaN. A change of insulator within one group's values was 0.63 eV off, against 1.03 eV for predicting no change, but among the metal oxides alone it was hardly better than predicting no change. Barriers for electrons failed the same check (1.6 eV off, no better than no change), and oxynitrides, the interface's own dipole and the other properties are unchecked.", "properties": {"barrier for holes": {"bar": "missed, with an error in a change of 0.63 eV, where 0.5 was allowed and predicting no change gives 1.03", "least_change_taken_as_resolved": "0.65 eV"}}, "failed": {"barrier for electrons": "an error in a change of 1.63 eV, against a bar of 0.50 and 1.60 for predicting no change"}}, "known_limit": "Against 12 measured cases on GaN and SiC, ten of this method's conduction edges were within about 0.8 eV, as often high as low. MgO's was about 3 eV too low, and that of an oxide of Al and Ti 1.5 eV too high. So a change in the barrier for electrons between insulators was no better than predicting none.", "caveats": ["By our own rule, a cell is partly crystallised if its cations' strongest Bragg peak is over half a perfect crystal's. Glassy ones have 0.15 to 0.4 of it, and some lie between.", "The hybrid's gaps of these glasses can miss those of real films by about 2 eV either way. Silica's is 9.9 eV against a measured 8.9 (Afanas'ev and Stesmans, 2000), and MgO's barriers on GaN are 2.3 eV for holes and 0.1 for electrons, against a measured 1.2 and 2.8 (Supardan and colleagues, 2019)."], "quench_ps": 14.7, "partly_crystallised": false, "density_g_cm3": 3.246, "optical_permittivity_zz": 3.275, "gap_ev": {"r2scan": 3.747, "hse06": 5.082, "dielectric_dependent_pbe0": 6.441, "dielectric_dependent_pbe0_with_vibrations": 6.337}, "cations": {"Al": {"anions_around": 4.694, "median_bond_angstrom": 1.815}, "Ti": {"anions_around": 5.556, "median_bond_angstrom": 1.952}}, "largest_force_left_ev_angstrom": 0.043, "structure_from_learned_potential": {"lattice_angstrom": [[10.953, 0.0, 0.0], [0.0, 10.953, 0.0], [0.0, 0.0, 10.953]], "sites_fractional": [["O", 0.0316, 0.038, 0.8008], ["O", 0.9944, 0.3056, 0.4174], ["O", 0.5536, 0.5819, 0.8021], ["O", 0.4647, 0.1314, 0.9834], ["Al", 0.2221, 0.89, 0.9268], ["Al", 0.5543, 0.7932, 0.5298], ["Al", 0.8251, 0.4894, 0.6798], ["Al", 0.749, 0.6008, 0.408], ["O", 0.9528, 0.1612, 0.5814], ["O", 0.0806, 0.9178, 0.007], ["O", 0.732, 0.1859, 0.4627], ["Al", 0.536, 0.5282, 0.9554], ["Ti", 0.6642, 0.9654, 0.7764], ["O", 0.4621, 0.8454, 0.4073], ["Al", 0.6388, 0.272, 0.8038], ["Al", 0.3078, 0.4564, 0.1406], ["Al", 0.5307, 0.745, 0.8154], ["O", 0.8425, 0.8314, 0.9943], ["O", 0.1765, 0.4099, 0.8356], ["Al", 0.8937, 0.1732, 0.4319], ["O", 0.5806, 0.1211, 0.7712], ["Al", 0.7452, 0.135, 0.033], ["O", 0.2335, 0.8101, 0.7892], ["Al", 0.4995, 0.4545, 0.7235], ["O", 0.2908, 0.6115, 0.2117], ["O", 0.879, 0.5978, 0.0602], ["Al", 0.1633, 0.8878, 0.474], ["Ti", 0.3503, 0.7011, 0.3431], ["O", 0.6961, 0.7391, 0.1665], ["O", 0.6807, 0.4925, 0.023], ["O", 0.0634, 0.6284, 0.9386], ["O", 0.8632, 0.576, 0.8163], ["O", 0.4769, 0.4025, 0.1689], ["Al", 0.0416, 0.3024, 0.5863], ["O", 0.388, 0.547, 0.0176], ["O", 0.713, 0.4962, 0.2733], ["O", 0.6755, 0.0055, 0.9636], ["O", 0.3649, 0.553, 0.4462], ["O", 0.4744, 0.7153, 0.2263], ["Al", 0.0922, 0.7864, 0.7131], ["Al", 0.2887, 0.0059, 0.2887], ["Al", 0.3606, 0.3871, 0.4216], ["O", 0.1378, 0.4611, 0.1074], ["Ti", 0.6702, 0.8406, 0.0225], ["O", 0.9675, 0.4152, 0.6762], ["O", 0.1378, 0.6306, 0.4275], ["O", 0.4666, 0.9018, 0.8212], ["O", 0.6282, 0.7011, 0.4227], ["Al", 0.6718, 0.0235, 0.4841], ["O", 0.2844, 0.8132, 0.0535], ["Al", 0.1592, 0.1322, 0.8186], ["Al", 0.3983, 0.2711, 0.9425], ["Ti", 0.0799, 0.3817, 0.2856], ["O", 0.1068, 0.6262, 0.684], ["O", 0.1562, 0.0177, 0.1937], ["O", 0.1705, 0.4141, 0.552], ["O", 0.0675, 0.9073, 0.6069], ["O", 0.5278, 0.7196, 0.9842], ["Al", 0.0178, 0.6835, 0.3319], ["Al", 0.153, 0.852, 0.152], ["O", 0.8953, 0.0714, 0.0367], ["Al", 0.9499, 0.0171, 0.6574], ["O", 0.5259, 0.1055, 0.4912], ["Al", 0.1293, 0.3503, 0.9859], ["O", 0.6448, 0.1896, 0.1597], ["O", 0.7397, 0.3957, 0.7751], ["O", 0.1099, 0.1895, 0.9671], ["O", 0.3476, 0.2645, 0.5327], ["Al", 0.2733, 0.3288, 0.6794], ["O", 0.9145, 0.0624, 0.3153], ["O", 0.3444, 0.2265, 0.7964], ["O", 0.2636, 0.7837, 0.5513], ["Al", 0.3675, 0.1019, 0.5271], ["Al", 0.8082, 0.4194, 0.9241], ["O", 0.9945, 0.5223, 0.2691], ["O", 0.8442, 0.9693, 0.5257], ["Al", 0.3499, 0.8539, 0.6808], ["O", 0.2474, 0.0302, 0.4423], ["O", 0.4064, 0.092, 0.2408], ["O", 0.631, 0.9188, 0.6053], ["O", 0.9694, 0.3969, 0.9396], ["O", 0.571, 0.3302, 0.648], ["Al", 0.5148, 0.0774, 0.1289], ["Al", 0.3919, 0.6947, 0.0875], ["Ti", 0.8735, 0.9097, 0.3769], ["Al", 0.9086, 0.6976, 0.9182], ["Al", 0.0355, 0.5856, 0.0999], ["Al", 0.42, 0.0643, 0.818], ["O", 0.2701, 0.0322, 0.8819], ["O", 0.6967, 0.9278, 0.3539], ["O", 0.0359, 0.8494, 0.3793], ["Ti", 0.2187, 0.5757, 0.5563], ["Al", 0.5895, 0.8181, 0.2837], ["O", 0.4715, 0.7444, 0.6582], ["O", 0.7692, 0.5236, 0.5409], ["Al", 0.5879, 0.2538, 0.5092], ["O", 0.0613, 0.7246, 0.1789], ["O", 0.5142, 0.3713, 0.8783], ["O", 0.1483, 0.2242, 0.6845], ["O", 0.6793, 0.805, 0.8362], ["O", 0.5705, 0.9254, 0.1463], ["Al", 0.9407, 0.9448, 0.9084], ["Ti", 0.0446, 0.1131, 0.1043], ["O", 0.0311, 0.2579, 0.1818], ["O", 0.2898, 0.3251, 0.0396], ["O", 0.9681, 0.8073, 0.8102], ["Ti", 0.605, 0.3533, 0.2366], ["O", 0.8615, 0.7092, 0.3629], ["O", 0.5262, 0.3459, 0.3895], ["Al", 0.7441, 0.589, 0.1414], ["Ti", 0.0491, 0.5091, 0.8103], ["O", 0.7398, 0.261, 0.9395], ["O", 0.8213, 0.0015, 0.7667], ["O", 0.3527, 0.4722, 0.675], ["O", 0.2555, 0.3784, 0.2968], ["O", 0.2519, 0.8428, 0.2953], ["O", 0.358, 0.016, 0.66]]}, "structure_after_r2scan": {"lattice_angstrom": [[11.261, 0.105, 0.201], [0.105, 10.695, -0.047], [0.201, -0.047, 10.853]], "sites_fractional": [["O", 0.0098, 0.0395, 0.8068], ["O", 0.9983, 0.3135, 0.4214], ["O", 0.5457, 0.581, 0.8006], ["O", 0.4546, 0.1258, 0.9841], ["Al", 0.2506, 0.8888, 0.9193], ["Al", 0.5569, 0.7977, 0.5309], ["Al", 0.8302, 0.4857, 0.6767], ["Al", 0.7543, 0.6036, 0.4053], ["O", 0.9672, 0.1552, 0.5729], ["O", 0.0931, 0.9085, 0.003], ["O", 0.7413, 0.191, 0.4643], ["Al", 0.5388, 0.5297, 0.9573], ["Ti", 0.6713, 0.9754, 0.7712], ["O", 0.4669, 0.8547, 0.4117], ["Al", 0.6391, 0.2709, 0.8025], ["Al", 0.3068, 0.4579, 0.1416], ["Al", 0.5216, 0.7473, 0.8184], ["O", 0.837, 0.8335, 0.995], ["O", 0.1714, 0.4041, 0.8463], ["Al", 0.9003, 0.1781, 0.4301], ["O", 0.5734, 0.1185, 0.7715], ["Al", 0.7465, 0.1323, 0.0356], ["O", 0.2246, 0.8068, 0.782], ["Al", 0.4871, 0.4514, 0.7273], ["O", 0.2975, 0.6158, 0.2183], ["O", 0.8775, 0.6031, 0.0643], ["Al", 0.1641, 0.8877, 0.4704], ["Ti", 0.3549, 0.706, 0.3507], ["O", 0.6931, 0.7408, 0.1652], ["O", 0.682, 0.493, 0.0201], ["O", 0.0548, 0.6294, 0.9354], ["O", 0.8582, 0.5705, 0.8194], ["O", 0.4763, 0.4044, 0.17], ["Al", 0.0504, 0.2958, 0.5874], ["O", 0.39, 0.5466, 0.0179], ["O", 0.7142, 0.4962, 0.2722], ["O", 0.6776, 0.0089, 0.9601], ["O", 0.3607, 0.5508, 0.4462], ["O", 0.478, 0.7166, 0.2323], ["Al", 0.0858, 0.7828, 0.7194], ["Al", 0.2827, 0.0133, 0.2871], ["Al", 0.364, 0.3823, 0.416], ["O", 0.1409, 0.4717, 0.1108], ["Ti", 0.6664, 0.8419, 0.0207], ["O", 0.9711, 0.4097, 0.6786], ["O", 0.125, 0.6123, 0.429], ["O", 0.4251, 0.8873, 0.8413], ["O", 0.6315, 0.7023, 0.422], ["Al", 0.6826, 0.0248, 0.4818], ["O", 0.2935, 0.8152, 0.0561], ["Al", 0.1341, 0.1286, 0.828], ["Al", 0.3969, 0.2714, 0.9409], ["Ti", 0.0845, 0.3957, 0.2956], ["O", 0.1031, 0.6212, 0.6844], ["O", 0.1564, 0.0214, 0.1937], ["O", 0.1755, 0.4025, 0.554], ["O", 0.0692, 0.9034, 0.6087], ["O", 0.5321, 0.7158, 0.9903], ["Al", 0.0179, 0.6839, 0.3345], ["Al", 0.159, 0.851, 0.1481], ["O", 0.8939, 0.0676, 0.047], ["Al", 0.9496, 0.0145, 0.6546], ["O", 0.5389, 0.1068, 0.4856], ["Al", 0.1284, 0.3461, 0.0002], ["O", 0.6388, 0.1898, 0.1594], ["O", 0.7469, 0.385, 0.7674], ["O", 0.0979, 0.1854, 0.9805], ["O", 0.3532, 0.2575, 0.5267], ["Al", 0.277, 0.3181, 0.6758], ["O", 0.926, 0.0727, 0.3011], ["O", 0.3606, 0.2327, 0.7885], ["O", 0.2656, 0.7752, 0.5386], ["Al", 0.382, 0.0916, 0.5143], ["Al", 0.8084, 0.413, 0.9177], ["O", 0.9853, 0.5264, 0.2676], ["O", 0.8502, 0.9706, 0.5123], ["Al", 0.3423, 0.8446, 0.6739], ["O", 0.2484, 0.0325, 0.4458], ["O", 0.4023, 0.0986, 0.2476], ["O", 0.6387, 0.9177, 0.6019], ["O", 0.9653, 0.395, 0.9467], ["O", 0.5722, 0.3339, 0.6483], ["Al", 0.5085, 0.0826, 0.1294], ["Al", 0.3972, 0.6945, 0.0954], ["Ti", 0.877, 0.9083, 0.3631], ["Al", 0.9028, 0.6945, 0.9185], ["Al", 0.0293, 0.5887, 0.0991], ["Al", 0.4108, 0.0647, 0.81], ["O", 0.2584, 0.042, 0.8694], ["O", 0.7052, 0.9305, 0.3455], ["O", 0.0369, 0.8509, 0.3821], ["Ti", 0.2133, 0.5694, 0.5558], ["Al", 0.5918, 0.8214, 0.2843], ["O", 0.4717, 0.7471, 0.6575], ["O", 0.785, 0.5265, 0.5364], ["Al", 0.595, 0.258, 0.5071], ["O", 0.0651, 0.7267, 0.1803], ["O", 0.5172, 0.3695, 0.8835], ["O", 0.1508, 0.2171, 0.692], ["O", 0.6648, 0.8111, 0.8337], ["O", 0.568, 0.9291, 0.147], ["Al", 0.9536, 0.9385, 0.9282], ["Ti", 0.032, 0.1161, 0.1288], ["O", 0.0367, 0.2722, 0.1884], ["O", 0.287, 0.3215, 0.0427], ["O", 0.9577, 0.8094, 0.8099], ["Ti", 0.6039, 0.3572, 0.2325], ["O", 0.8627, 0.7176, 0.3598], ["O", 0.5291, 0.3484, 0.3886], ["Al", 0.7424, 0.5881, 0.1387], ["Ti", 0.0463, 0.4983, 0.8151], ["O", 0.7386, 0.2578, 0.9391], ["O", 0.8075, 0.0333, 0.7345], ["O", 0.3455, 0.4696, 0.678], ["O", 0.2575, 0.3799, 0.2967], ["O", 0.2517, 0.846, 0.2982], ["O", 0.3728, 0.0061, 0.6509]]}, "run_times": ["r²SCAN and HSE06 on the channel's crystal in our DFT code (8 atoms): 8 s on 16 vCPUs (Intel Xeon).", "melt and quench of the insulator on the channel with PET-MAD, 10 runs (284 atoms): 703 to 1,539 s each on 16 vCPUs (AMD EPYC, Intel Xeon).", "r²SCAN relaxation of the stack in our DFT code, 10 runs (380 atoms): 174 to 293 s each on 16 vCPUs (AMD EPYC, Intel Xeon).", "melt, quench and vibrations of the glass with PET-MAD, on its energy's gradient, 6 runs (117 atoms): 2,584 to 2,956 s each on 4 vCPUs (Intel Xeon).", "r²SCAN relaxation of the glass in our DFT code, 6 runs (117 atoms): 108 to 408 s each on 16 vCPUs (AMD EPYC, Intel Xeon).", "levels of the glass in our DFT code, once with HSE06 and twice with dielectric-dependent PBE0, 6 runs (117 atoms): 160 to 321 s each on 16 vCPUs (AMD EPYC, Intel Xeon)."]}